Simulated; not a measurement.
{"formula": "MnIr3", "space_group": "I4/mmm", "property": "optical response and colour of a metal", "method": {"name": "r²SCAN", "program": "dft", "known_error": "In our tests on 21 metals, its reflectance near 633 nm missed the measured one by 4 percentage points in the median, but by 19 to 28 in copper, TiN and AuAl₂, and in an earlier test by 38 in VN."}, "notes": ["The spectrum is that of independent particles, without local fields or spin–orbit coupling. The free electrons' damping isn't calculated, but taken as 0.1 eV. The transitions between bands are smeared by 0.1 eV, and their lifetimes, which would smooth peaks and dips, are left out.", "A reflectance is a flat surface's at normal incidence, and the colour is that of its mirror reflection in daylight. They and ε are means over polarisations. The film is free-standing and has that mean ε, and the sunlight is AM1.5G. The sphere is far smaller than the wavelength, and a value for a range is a mean over photon energy.", "These are the figures of the magnetic order that is given, and can change much with that order. The plasma energy and colour can be far off if the moments are false.", "The lowest plasmon is taken as the first energy at which ε₁ rises through zero with an ε₂ under 2, or under 5 if that zero is sharp.", "The remaining notes are on the crystal's structure and ground state.", "r²SCAN can give a metal moments that are too large, or that the real one lacks, and can choose the wrong order."], "caution": "The crystal's structure or ground state is in some doubt; see the notes after the results.", "values": {"unscreened_plasma_energy_of_free_electrons_eV": 5.24, "least_unscreened_plasma_energy_over_polarisations_eV": 3.61, "polarisation_of_plasmon_and_onset": "across c", "lowest_plasmon_eV": null, "interband_onset_eV": null, "reflectance_percent": {"450 nm": 68, "550 nm": 66, "633 nm": 66, "650 nm": 66}, "permittivity_at_633_nm": {"ε1": -3.0, "ε2": 43}, "interband_ε2": {"0.5 eV": 131, "0.75 eV": 74, "1 eV": 60, "1.25 eV": 54, "1.5 eV": 41, "2 eV": 42, "3 eV": 24, "5 eV": 7.3}, "plasmonic_quality_−ε1/ε2_at_633_nm": 0.07, "colour_CIELAB": {"L*": 85, "a*": 2, "b*": -1, "C*": 2}, "sunlight_absorbed_by_an_opaque_piece_percent": 30, "daylight_through_a_10_nm_film_percent": 10, "width_of_hyperbolic_range_eV": 0.0, "absorption_of_a_small_sphere_in_water_um2_per_um3": {"400 to 700 nm": 7.7, "700 to 1350 nm": 2.9}, "mean_interband_ε2_from_800_to_2500_nm": 66}, "structure": {"cell": {"a": 3.817, "c": 7.659}, "sites": [["Mn", "2a", 0, 0, 0], ["Ir", "2b", 0, 0, 0.5], ["Ir", "4d", 0, 0.5, 0.25]], "relaxed_in": "r²SCAN", "starting_structure": "a calculated one from the Alexandria database"}, "ground_state": {"method": "r²SCAN", "program": "dft", "energy_above_hull_meV_per_atom": 16, "magnetic_order": "antiferromagnetic"}, "notes_on_the_results": {"notes": ["The free electrons' plasma energy is 5.24 eV (5.9 across c and 3.6 along c). The plasmon is given for light polarised across c, where the crystal conducts best. That polarisation's ε₁ first rises through zero at 8.59 eV, but with an ε₂ of 3.1 that is too damped to count as a plasmon. With such a loss a zero counts only if its width is under a fifth of its energy, and this one's width is 3.96 eV. That polarisation has no plasmon up to 24 eV.", "For light polarised across c, the ε₂ of the transitions between bands is already over 1 at 0.3 eV, the lowest energy that is looked at, so no onset is given.", "At 633 nm, by axis, ε is −6.0 + 39i across c and 2.9 + 51i along c.", "The absorption of a small sphere of it in water has no strong, clear peak between 0.5 and 5 eV, but rises to 55 μm² per μm³ by 5 eV. The sphere's plasmon needs ε₁ near −3.5 and a small ε₂.", "From 0.67 eV to 2.05 eV, ε₁ is negative for one polarisation and positive for another. But to count as hyperbolic it has to be larger in size than ε₂ in both, and no such range is 0.05 eV wide. Within that stretch it comes nearest at 0.84 eV, where ε is −54 + 75i across c and 20 + 67i along c.", "The remaining notes are on the crystal's structure and ground state.", "Learned potentials relaxed some other structures of this formula and put them higher, and DFT didn't calculate them, so one may still be lower."]}, "run_times": {"this_property": ["r²SCAN single point with independent-particle optics (8 atoms, 810 k-points, 76 empty bands, k·p interpolation between the k-points, spin-polarised): 23 min on 4 vCPUs (AMD EPYC)."]}}